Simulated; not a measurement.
{"title": "On GaN(0001), with three F for every four top Ga atoms, one Ga atom takes 1 C₂H₅ in exchange for the surface's halide", "sort": "ligand exchange", "process": "A model of a step in thermal atomic layer etching. Materials and reagents are varied systematically, so this pair needn't be a known or workable etch.", "surface": "GaN(0001), with three F for every four top Ga atoms. The reacting atom is one of the top Ga atoms, chosen for its bonds to F. It starts with 3 N and 3 F as neighbours, of which no F is terminal.", "notation": "Each energy is that of its equation's right side less the left, so it's negative where energy is released. What isn't in square brackets is a gas.", "series": [{"series": "On fluorides and fluorinated surfaces, a metal atom takes 1 C₂H₅ in exchange for the surface's halide", "what_changes": "the surface", "here": "GaN(0001), with three F for every four top Ga atoms"}, {"series": "On GaN(0001), with three F for every four top Ga atoms, one Ga atom takes 1 of an anionic ligand in exchange for the surface's halide", "what_changes": "the ligand", "here": "C₂H₅"}, {"series": "On GaN(0001), with three F for every four top Ga atoms, one Ga atom takes one C₂H₅ after another", "what_changes": "their number", "here": 1}], "method": {"slab": "The slab was cut from the bulk crystal, with 4 bilayers, and H on three in four of the back's N atoms, which fills its bands. The lowest 2 bilayers and those H are held. A search with a learned potential then led to a lower form of its top, which DFT confirmed and relaxed. For this record DFT relaxed all but the 76 held atoms of the slab's 152 (Ga₆₄N₆₄H₁₂F₁₂), in a periodic cell of 12.71 by 12.71 Å at 120° (1.40 nm²) that is 30 Å high.", "dft": "Plane-wave PAW DFT in our DFT code, with a cutoff of 570 eV (around which the plane waves fade out), the Γ point alone, Gaussian smearing of 0.02 eV and a dipole correction. Each gas is one molecule in a box, at the same cutoff. Structures were converged on r²SCAN+rVV10's own forces, to 0.03 eV/Å unless a doubt says otherwise, by our optimiser, in which a learned potential only chooses the next point. Each energy is then a single point with a search for lower electronic states, magnetic ones included. The values in HSE06-D3(BJ), rev-vdW-DF2, RPBE and ωB97M-V are such single points on r²SCAN+rVV10's structures, and not those methods' own minima or saddles. RPBE has no dispersion term, so can put a state that dispersion binds, as it does a large adsorbed molecule, far too high.", "search": "Each changed surface was searched with the potential PET-MAD-S 1.6, learned from r²SCAN without spin, with D3(BJ) added, in 288 relaxations from random starts, short hot dynamics, ligands placed anew and hops of anions. Only forms in which every ligand is whole and bonded to the reacting atom, and no other metal atom has moved by over 1.6 Å, were counted. More starts were then made from these states' forms and their relatives' (with other ligands, or more or fewer, on this slab or a like one), and most were first relaxed and ranked with a second learned potential. Such a start led DFT to the given form of [the surface with 1 C₂H₅ on its Ga atom and 1 F fewer]. This record's counts and times leave out that ranking, and the starts that weren't kept. Molecules' shapes and spins were searched with the learned potential OrbMol-v2. DFT relaxed the lowest one or few of each, and its own lowest is given. A lower form may exist."}, "known_errors": ["This sort missed our check against the temperatures at which chlorosilanes and TiCl₄ begin to etch fluoride powders, which tests only an order. Over 17 cases, the energy of an atom's whole removal from one flat face in r²SCAN+rVV10 put 28 of 38 like pairs (74%) in the measured order, where the mark was 75% and chance gives 50%. Those cases rest on seven slabs, and no other ligand or sort of surface was tested.", "A search with twice the effort and another seed led DFT to a form of one of the changed surfaces over 0.1 eV lower in 11 of 46 repeated cases (by up to 1.33 eV). Those repeats were made without any deeper search. On halides, slabs with 1.5 to 2.1 times the atoms changed 12 cases' energies by 0.076 eV on average (2.1% of their mean size), and by at most 0.22. VASP, on the same structures and where it found the same total moments, changed 26 cases' energies by 0.035 eV on average (1.3% of their mean size), and by at most 0.18. A finer k-mesh changed 24 cases' energies by 0.007 eV on average (0.2% of their mean size), and by at most 0.08.", "With two or more ligands on the atom, one search alone can miss a far lower form. ", "Molecules and crystals passed our check of the changes between like cases, against measured or tabulated enthalpies, which include the vibrations that these energies lack. r²SCAN+rVV10's mean errors, with their shares of the enthalpies' mean size, were 0.17 eV (5%) for 19 sublimations of halides, 0.10 eV (9%) for 13 gaseous dimers and adducts, 0.31 eV (33%) for 9 gas reactions that each exchange two to four F for Cl (half of it from InF₃ alone) and 0.33 eV (35%) for 4 reactions that form gaseous acetylacetonates. In the first two groups its values mostly lie above the enthalpies. On r²SCAN+rVV10's structures the four shares were 4, 8, 50 and 52% in HSE06-D3(BJ); 11, 10, 39 and 46% in rev-vdW-DF2; 43, 42, 41 and 53% in RPBE; 4, 5, 35 and 24% in ωB97M-V.", "Energies are electronic ones, extrapolated to no smearing, with no zero-point, thermal or entropy terms and no spin–orbit coupling. They hold for this slab and coverage, and the slab's size wasn't varied for this case.", "These are differences between minima. No barrier was calculated, nor any decomposition of the ligands, and each gas is the one written molecule, though some would condense or form larger ones."], "doubts": ["The slab is undoped, so the field of the crystal's spontaneous polarisation isn't screened by carriers."], "values": [{"quantity": "energy to take up the last ligand from its acid", "definition": "[the starting surface] + C₂H₆ → [the surface with 1 C₂H₅ on its Ga atom and 1 F fewer] + HF", "eV": {"r²SCAN+rVV10": 0.76, "HSE06-D3(BJ)": 0.56, "rev-vdW-DF2": 0.68, "RPBE": 1.05, "ωB97M-V": 0.68}, "agreement": "The 4 methods with dispersion agree on the sign, and span 0.20 eV, or 26% of r²SCAN+rVV10's value. RPBE, without dispersion, has the same sign as r²SCAN+rVV10."}, {"quantity": "energy to take up the last ligand from another reagent", "definition": "[the starting surface] + Zn(C₂H₅)₂ → [the surface with 1 C₂H₅ on its Ga atom and 1 F fewer] + ZnF(C₂H₅)", "eV": {"r²SCAN+rVV10": -0.56, "HSE06-D3(BJ)": -0.66, "rev-vdW-DF2": -0.59, "RPBE": -0.23, "ωB97M-V": -0.58}, "agreement": "The 4 methods with dispersion agree on the sign, and span 0.10 eV, or 18% of r²SCAN+rVV10's value. RPBE, without dispersion, has the same sign as r²SCAN+rVV10."}], "notes": ["With 1 C₂H₅, 5 of the surface's own F have gone to new sites, and that state's energy includes this, on which the methods can differ much."], "states": {"about": "All of these are r²SCAN+rVV10's, unless a key names another method. An atom's number is its place in the cell, and a bonded neighbour is any atom within about 1.3 times the sum of the covalent radii. A slab's gap and edges are those of the whole thin slab at its k-points, surface states and underside included, so they aren't the material's own. The dipole is the whole cell's, and is positive where its positive end is on top. Numbers differ from state to state. Positions are those of the reacting atom, its ligands and their bonded neighbours, or of the atoms around a vacancy, with the vacuum along +z.", "each": [{"state": "the starting surface", "formula": "Ga₆₄N₆₄H₁₂F₁₂", "bonded_neighbours_Å": {"Ga127": "N107 1.98, N111 1.98, N100 1.99, F144 2.08, F147 2.12, F151 2.23"}, "bonds_that_tie_it_to_the_surface_Å": {"Ga127": [1.98, 1.98, 1.99, 2.08, 2.12, 2.23]}, "bader_charges_e": {"Ga127": 1.9}, "gap_eV": {"r²SCAN+rVV10": 2.46, "HSE06-D3(BJ)": 3.31}, "band_edges_from_the_vacuum_eV": {"r²SCAN+rVV10": {"highest_filled": -8.17, "lowest_empty": -5.71}, "HSE06-D3(BJ)": {"highest_filled": -8.77, "lowest_empty": -5.46}}, "dipole_e_Å": -3.0, "positions_Å": "N100 4.76 9.99 14.63; N107 3.06 7.34 14.71; N111 1.66 10.11 14.63; Ga127 3.17 9.15 15.49; F144 3.44 10.85 16.66; F147 4.53 8.06 16.69; F151 1.40 8.51 16.68"}, {"state": "the surface with 1 C₂H₅ on its Ga atom and 1 F fewer", "formula": "Ga₆₄C₂H₁₇N₆₄F₁₁", "other_starts_relaxed_by_dft_lie_higher_by_eV": [0.05, 0.06, 0.09, 0.18], "bonded_neighbours_Å": {"Ga127": "C152 1.96, N100 1.99, N107 1.99, N111 2.00"}, "bonds_that_tie_it_to_the_surface_Å": {"Ga127": [1.99, 1.99, 2.0]}, "ligands'_bonds_to_metal_atoms_Å": ["C₂H₅: C152–Ga127 1.96"], "rise_from_its_starting_place_Å": 0.08, "bader_charges_e": {"Ga127": 1.52, "C152": -0.36, "sum over the ligands": -0.31}, "gap_eV": {"r²SCAN+rVV10": 2.23, "HSE06-D3(BJ)": 3.0}, "band_edges_from_the_vacuum_eV": {"r²SCAN+rVV10": {"highest_filled": -7.62, "lowest_empty": -5.4}, "HSE06-D3(BJ)": {"highest_filled": -8.18, "lowest_empty": -5.17}}, "dipole_e_Å": -2.77, "positions_Å": "N100 4.78 10.12 14.77; N107 3.25 7.35 14.78; N111 1.58 10.03 14.79; Ga127 3.22 9.18 15.56; C152 3.10 9.05 17.51; C153 1.72 8.57 17.93; H154 3.32 10.02 17.95; H155 3.88 8.36 17.87; H156 0.94 9.30 17.68; H157 1.63 8.42 19.01; H158 1.43 7.60 17.49"}, {"state": "C₂H₆", "formula": "C₂H₆", "bonded_neighbours_Å": {"H1": "C2 1.09"}, "bader_charges_e": {"H1": -0.02, "C2": 0.06}}, {"state": "HF", "formula": "HF", "bonded_neighbours_Å": {"H1": "F2 0.92"}, "bader_charges_e": {"H1": 0.72, "F2": -0.72}}, {"state": "Zn(C₂H₅)₂", "formula": "ZnC₄H₁₀", "bonded_neighbours_Å": {"Zn1": "C2 1.93, C9 1.93"}, "bader_charges_e": {"Zn1": 0.78, "C9": -0.31}}, {"state": "ZnF(C₂H₅)", "formula": "ZnC₂H₅F", "bonded_neighbours_Å": {"Zn1": "F2 1.74, C3 1.90"}, "bader_charges_e": {"Zn1": 0.99, "F2": -0.72, "C3": -0.27}}]}, "run_times": ["r²SCAN+rVV10 relaxation in our DFT code, with the learned potential PET-MAD choosing the steps, 6 runs (152 to 158 atoms): 86 to 360 s each on 16 vCPUs (Intel Xeon, Intel Xeon 6975P-C).", "r²SCAN+rVV10 single point in our DFT code, with a search for lower electronic states, 6 runs (152 to 158 atoms): 97 to 370 s each on 16 vCPUs (AMD EPYC, AMD EPYC 9755, Intel Xeon).", "search for low forms with the learned potential PET-MAD and D3(BJ), 2 runs (152 to 158 atoms): 3,338 to 4,718 s each on 16 vCPUs (AMD EPYC, Intel Xeon).", "rev-vdW-DF2 single point in our DFT code, with a search for lower electronic states, 2 runs (152 to 158 atoms): 129 to 170 s each on 16 vCPUs (AMD EPYC 9755, Intel Xeon).", "RPBE single point in our DFT code, with a search for lower electronic states, 2 runs (152 to 158 atoms): 100 to 164 s each on 16 vCPUs (AMD EPYC 9755, Intel Xeon).", "HSE06-D3(BJ) single point in our DFT code, with a search for lower electronic states (152 atoms): 371 s on 16 vCPUs (AMD EPYC).", "ωB97M-V single point in our DFT code, with a search for lower electronic states (152 atoms): 1,435 s on 16 vCPUs (Intel Xeon).", "HSE06-D3(BJ) single point in our DFT code, with a search for lower electronic states (158 atoms): 19 s on one H100.", "ωB97M-V single point in our DFT code, with a search for lower electronic states (158 atoms): 49 s on one H100.", "search for a molecule's low forms with the learned potential OrbMol-v2, 4 runs (2 to 15 atoms): 11 to 43 s each on 8 vCPUs (AMD EPYC, Intel Xeon).", "r²SCAN+rVV10 relaxation of a molecule in our DFT code, with the learned potential OrbMol-v2 choosing the steps, 4 runs (2 to 15 atoms): 12 to 21 s each on 16 vCPUs (AMD EPYC).", "r²SCAN+rVV10 single point of a molecule in our DFT code, with a search for lower electronic states, 4 runs (2 to 15 atoms): 32 to 51 s each on 8 vCPUs (AMD EPYC).", "rev-vdW-DF2 single point of a molecule in our DFT code, with a search for lower electronic states, 4 runs (2 to 15 atoms): 18 to 36 s each on 8 vCPUs (AMD EPYC).", "RPBE single point of a molecule in our DFT code, with a search for lower electronic states, 4 runs (2 to 15 atoms): 9 to 18 s each on 8 vCPUs (AMD EPYC).", "HSE06-D3(BJ) single point of a molecule in our DFT code, with a search for lower electronic states, 2 runs (2 to 8 atoms): 19 to 24 s each on 8 vCPUs (AMD EPYC).", "ωB97M-V single point of a molecule in our DFT code, with a search for lower electronic states, 2 runs (2 to 8 atoms): 65 to 66 s each on 8 vCPUs (AMD EPYC).", "HSE06-D3(BJ) single point of a molecule in our DFT code, with a search for lower electronic states, 2 runs (9 to 15 atoms): 10 to 13 s each on one H200.", "ωB97M-V single point of a molecule in our DFT code, with a search for lower electronic states, 2 runs (9 to 15 atoms): 15 to 20 s each on one H200."]}